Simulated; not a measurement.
{"formula": "Ba6AsTe2I3", "space_group": "C2/m", "property": "electric field gradients and quadrupole couplings", "method": {"name": "r²SCAN+rVV10", "program": "dft", "known_error": "In our tests on 74 crystals, 83 quadrupole couplings of various elements lay typically 10% from the measured ones, and within 25% four times in five, though small ones can be far off."}, "notes": ["The gradients are for atoms at rest. Vzz is the tensor's principal value of largest size. A coupling is the size of eQVzz/h, for the isotope's tabulated quadrupole moment Q (Stone, IAEA, INDC(NDS)-0833, 2021). A site's number counts its element's sites in the structure's order.", "Spin–orbit coupling is left out, which can move the gradients at and beside Te and I. In our tests it moved some heavy elements' by next to nothing, and Bi's in Bi₂Se₃ by over half."], "caution": "Some of these results are doubtful; see the notes after them.", "structure": {"cell": {"a": 8.522, "b": 14.704, "c": 8.492, "beta": 109.41}, "sites": [["Ba", "4i", 0.2401, 0, 0.7722], ["Ba", "8j", 0.2326, 0.1584, 0.2237], ["As", "2a", 0, 0, 0], ["Te", "4g", 0, 0.3343, 0], ["I", "2d", 0, 0.5, 0.5], ["I", "4h", 0, 0.1727, 0.5]], "relaxed_in": "r²SCAN+rVV10", "starting_structure": "a calculated one from the Alexandria database"}, "values": {"sites": {"Ba1": {"Vzz_1e21_V_per_m2": -2.92, "asymmetry": 0.56, "isotope": "137Ba", "quadrupole_coupling_size_MHz": 16.6, "highest_NQR_line_MHz": 8.75}, "Ba2": {"Vzz_1e21_V_per_m2": -2.98, "asymmetry": 0.53, "isotope": "137Ba", "quadrupole_coupling_size_MHz": 17.0, "highest_NQR_line_MHz": 8.89}, "As": {"Vzz_1e21_V_per_m2": 1.96, "asymmetry": 0.19, "isotope": "75As", "quadrupole_coupling_size_MHz": 14.7, "highest_NQR_line_MHz": 7.41}, "Te": {"Vzz_1e21_V_per_m2": 2.53, "asymmetry": 0.01}, "I1": {"Vzz_1e21_V_per_m2": 2.58, "asymmetry": 0.63, "Vzz_axis": "at 68° to its shortest bond (to Ba)", "isotope": "127I", "quadrupole_coupling_size_MHz": 42.9, "highest_NQR_line_MHz": 12.1}, "I2": {"Vzz_1e21_V_per_m2": -2.04, "asymmetry": 0.63, "Vzz_axis": "at 43° to its shortest bond (to Ba)", "isotope": "127I", "quadrupole_coupling_size_MHz": 33.9, "highest_NQR_line_MHz": 9.55}}}, "ground_state": {"method": "r²SCAN+rVV10", "program": "dft", "energy_above_hull_meV_per_atom": 0, "magnetic_order": "none"}, "notes_on_the_results": {"notes": ["By Löwdin's projections, I1's p orbital along the axis of Vzz holds 1.76 electrons, and the two across it 1.76 each on average; I2's p orbital along the axis of Vzz holds 1.75 electrons, and the two across it 1.76 each on average. These counts move charge from anions to cations, so they compare only between sites with like neighbours, and to about 0.03 electron. In our tests an imbalance of under 0.2 electron followed the gradient poorly.", "At Ba1, Ba2, As and Te, a coarser mesh of k-points may change the gradient by up to a quarter, or by 0.04 × 10²¹ V/m² where it is small."]}, "run_times": {"this_property": ["r²SCAN+rVV10 single point with electric field gradients, 2 runs (12 atoms): 44 s (192 k-points) and 69 s (448 k-points) on 16 vCPUs (Intel Xeon).", "r²SCAN+rVV10 single point (12 atoms, 192 k-points): 28 s on 16 vCPUs (AMD EPYC).", "Together these used 38 vCPU-minutes."]}}